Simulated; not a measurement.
{"formula": "AgZnGaF6", "space_group": "P-31c", "property": "dielectric response", "method": {"name": "r²SCAN perturbation theory, at 0 K", "program": "dft", "known_error": "In our tests against measurements, in r²SCAN, electronic permittivities under 5, in transition metals' compounds, were typically 10% off (4 crystals), and static ones under 20 were 4% off (85, mostly measured at room temperature)."}, "notes": ["The indices and the reflectance, at normal incidence, hold well below the gap and above the vibrations, and the polarisability is by Clausius and Mossotti's relation. A single permittivity is a mean over directions, and the single index and the reflectance follow from the mean electronic permittivity. The principal indices are listed lowest first, and the birefringence is their spread.", "Tensors have x along a and y in the plane of a and b, and a Born tensor is that of the atom at its site's listed position, with a row for each direction of the field.", "The listed frequencies are harmonic, at Γ and transverse, with each degenerate set given once. Stability away from Γ wasn't calculated.", "The remaining notes are on the crystal's structure and ground state.", "r²SCAN puts Cu's and Ag's filled d levels too high, so such a compound's gap is typically 1 to 2 eV too narrow, and can close."], "values": {"static_permittivity": 6.2, "electronic_permittivity": 2.34, "ionic_permittivity": 3.86, "refractive_index": 1.53, "principal_refractive_indices": [1.511, 1.538, 1.538], "birefringence": 0.028, "reflectance_below_the_gap": 0.044, "electronic_polarisability_Å3_per_formula_unit": 9.01, "static_permittivity_tensor": [[6.25, 0, 0], [0, 6.25, 0], [0, 0, 6.08]], "electronic_permittivity_tensor": [[2.37, 0, 0], [0, 2.37, 0], [0, 0, 2.28]], "born_charges_e": [{"site": "Ag", "mean": 1.39, "tensor": [[1.32, 0, 0], [0, 1.32, 0], [0, 0, 1.51]]}, {"site": "Zn", "mean": 2.19, "tensor": [[2.37, 0, 0], [0, 2.37, 0], [0, 0, 1.82]]}, {"site": "Ga", "mean": 2.97, "tensor": [[3.15, 0, 0], [0, 3.15, 0], [0, 0, 2.62]]}, {"site": "F", "mean": -1.09, "tensor": [[-1.17, -0.15, 0.11], [-0.16, -1.11, -0.32], [0.11, -0.31, -0.99]]}], "infrared_active_frequencies_cm-1": [72, 78, 92, 117, 119, 198, 199, 253, 280, 355, 365, 370, 463, 490], "permittivity_that_each_adds": [0.02, 0.85, 0.78, 0.0, 0.02, 0.01, 0.66, 0.07, 0.2, 0.25, 0.03, 0.71, 0.15, 0.13], "other_optical_frequencies_cm-1": [46, 70, 105, 108, 127, 195, 200, 203, 205, 249, 277, 354, 369, 388, 434, 434, 483, 521, 522, 525], "highest_polar_longitudinal_frequency_cm-1": 534}, "structure": {"cell": {"a": 5.252, "c": 10.24}, "sites": [["Ag", "2b", 0, 0, 0], ["Zn", "2c", "1/3", "2/3", 0.25], ["Ga", "2d", "2/3", "1/3", 0.25], ["F", "12i", 0.019, 0.3823, 0.6467]], "relaxed_in": "r²SCAN", "starting_structure": "a calculated one from the Alexandria database"}, "ground_state": {"method": "r²SCAN", "program": "dft", "energy_above_hull_meV_per_atom": 20, "magnetic_order": "none"}, "notes_on_the_results": {"notes": ["Of the 3.86 that the ions add to the mean permittivity, 0.85 comes from the vibration at 78 cm⁻¹ (kinetic energy 48% Ag and 43% F), 0.78 from that at 92 cm⁻¹ (69% Ag and 17% F) and 0.71 from that at 370 cm⁻¹ (80% F and 13% Ga). The polar vibrations' mean frequency, weighted by what each adds and taken over inverse squares, is 121 cm⁻¹.", "The lowest optical vibration's kinetic energy is 46% F, 27% Ga and 27% Zn, and the highest one's 67% F and 28% Ga.", "The structure's symmetry forbids piezoelectricity."]}, "run_times": {"this_property": ["r²SCAN DFPT Γ-point phonons, permittivity and Born charges with their ground state (18 atoms, 75 k-points, further k-points of its own for the field's response): 47 s on 16 vCPUs (Intel Xeon)."]}}